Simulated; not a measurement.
{"formula": "K2Mn3(AsO4)3", "space_group": "C2/c", "property": "electric field gradients and quadrupole couplings", "method": {"name": "r²SCAN+U (U = 1.7 eV on Mn)", "program": "dft", "known_error": "In our tests on 74 crystals, none a known magnet or with a U, 83 quadrupole couplings lay typically 10% from the measured ones, but small ones can be far off, and in four salts with nearly degenerate d orbitals Fe's Mössbauer splittings were mostly 1.6 to 3 times too large."}, "notes": ["The gradients are for atoms at rest. Vzz is the tensor's principal value of largest size. A coupling is the size of eQVzz/h, for the isotope's tabulated quadrupole moment Q (Stone, IAEA, INDC(NDS)-0833, 2021). A site's number counts its element's sites in the structure's order.", "The gradients are those of the magnetic state, whose order, uneven filling of the orbitals or slight distortion can give a site a gradient or an asymmetry that the structure's symmetry forbids. Where it makes a site's atoms differ, the largest is given. An NQR line leaves out the hyperfine field of that order, which would split it.", "The remaining notes are on the crystal's structure and ground state.", "r²SCAN+U can choose the wrong magnetic order, or give one to a crystal that really has none."], "caution": "The crystal's structure or ground state is in some doubt; see the notes after the results.", "structure": {"cell": {"a": 12.438, "b": 13.024, "c": 7.01, "beta": 113.72}, "sites": [["K", "4a", 0, 0, 0], ["K", "4e", 0, 0.4904, 0.25], ["Mn", "4e", 0, 0.7589, 0.25], ["Mn", "8f", 0.2231, 0.3397, 0.6344], ["As", "4e", 0, 0.2231, 0.25], ["As", "8f", 0.2392, 0.3858, 0.1223], ["O", "8f", 0.0419, 0.2963, 0.4707], ["O", "8f", 0.107, 0.1376, 0.2723], ["O", "8f", 0.1187, 0.1139, 0.834], ["O", "8f", 0.1567, 0.336, 0.8831], ["O", "8f", 0.1862, 0.495, 0.6291], ["O", "8f", 0.2217, 0.3142, 0.3129]], "relaxed_in": "r²SCAN+U (U = 1.7 eV on Mn)", "starting_structure": "a calculated one from the Materials Project"}, "values": {"sites": {"K1": {"Vzz_1e21_V_per_m2": 3.73, "asymmetry": 0.19, "isotope": "39K", "quadrupole_coupling_size_MHz": 5.44, "highest_NQR_line_MHz": 2.74}, "K2": {"Vzz_1e21_V_per_m2": -2.51, "asymmetry": 0.05, "isotope": "39K", "quadrupole_coupling_size_MHz": 3.66, "highest_NQR_line_MHz": 1.83}, "Mn1": {"Vzz_1e21_V_per_m2": 5.46, "asymmetry": 0.48, "isotope": "55Mn", "quadrupole_coupling_size_MHz": 43.6, "highest_NQR_line_MHz": 12.5}, "Mn2": {"Vzz_1e21_V_per_m2": -2.18, "asymmetry": 0.29, "isotope": "55Mn", "quadrupole_coupling_size_MHz": 17.4, "highest_NQR_line_MHz": 5.14}, "As1": {"Vzz_1e21_V_per_m2": 2.66, "asymmetry": 0.33, "Vzz_axis": "at 48° to its shortest bond (to O)", "isotope": "75As", "quadrupole_coupling_size_MHz": 20.0, "highest_NQR_line_MHz": 10.2}, "As2": {"Vzz_1e21_V_per_m2": -4.53, "asymmetry": 0.36, "Vzz_axis": "at 15° to its shortest bond (to O)", "isotope": "75As", "quadrupole_coupling_size_MHz": 34.1, "highest_NQR_line_MHz": 17.4}, "O1": {"Vzz_1e21_V_per_m2": 13.0, "asymmetry": 0.29, "isotope": "17O", "quadrupole_coupling_size_MHz": 8.02, "highest_NQR_line_MHz": 2.37}, "O2": {"Vzz_1e21_V_per_m2": 13.3, "asymmetry": 0.3, "isotope": "17O", "quadrupole_coupling_size_MHz": 8.26, "highest_NQR_line_MHz": 2.43}, "O3": {"Vzz_1e21_V_per_m2": 13.3, "asymmetry": 0.11, "isotope": "17O", "quadrupole_coupling_size_MHz": 8.23, "highest_NQR_line_MHz": 2.46}, "O4": {"Vzz_1e21_V_per_m2": 12.8, "asymmetry": 0.37, "isotope": "17O", "quadrupole_coupling_size_MHz": 7.91, "highest_NQR_line_MHz": 2.31}, "O5": {"Vzz_1e21_V_per_m2": 13.7, "asymmetry": 0.21, "isotope": "17O", "quadrupole_coupling_size_MHz": 8.46, "highest_NQR_line_MHz": 2.52}, "O6": {"Vzz_1e21_V_per_m2": 12.6, "asymmetry": 0.58, "isotope": "17O", "quadrupole_coupling_size_MHz": 7.77, "highest_NQR_line_MHz": 2.2}}}, "ground_state": {"method": "r²SCAN+U", "program": "dft", "energy_above_hull_meV_per_atom": 0, "magnetic_order": "ferrimagnetic", "kind_of_order_is_decided_in_this_method": false}, "notes_on_the_results": {"notes": ["By Löwdin's projections, As1's p orbital along the axis of Vzz holds 0.67 electrons, and the two across it 0.67 each on average; As2's p orbital along the axis of Vzz holds 0.67 electrons, and the two across it 0.67 each on average. These counts move charge from anions to cations, so they compare only between sites with like neighbours, and to about 0.03 electron. In our tests an imbalance of under 0.2 electron followed the gradient poorly.", "At K1, K2, Mn1, Mn2, O1, O2, O3, O4, O5 and O6, a coarser mesh of k-points may change the gradient by up to a quarter, or by 0.04 × 10²¹ V/m² where it is small.", "The remaining notes are on the crystal's structure and ground state.", "The magnetic order is undecided, since the lowest states are too close to rank with confidence.", "The electrons with a U may settle in several states, and this is the lowest that a search found in this cell.", "The crystal comes out as a metal with its U, which suits insulators: a U favours moments, and an order of charges or orbitals that would open a gap can be missed."]}, "run_times": {"this_property": ["r²SCAN+U single point with electric field gradients, 2 runs (40 atoms, spin-polarised): 3.4 min (120 k-points) and 4.9 min (192 k-points) on 16 vCPUs (AMD EPYC).", "r²SCAN+U single point (40 atoms, 192 k-points, spin-polarised): 5.7 min on 16 vCPUs (AMD EPYC).", "Together these used 3.7 vCPU-hours."]}}